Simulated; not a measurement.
{"formula": "AgAl", "space_group": "P2_1/m", "property": "orbital make-up of the electronic states", "method": {"name": "r²SCAN, with Löwdin's projections of the states", "program": "our DFT code", "known_error": "In our tests on 61 crystals, our DFT code and VASP agreed within 0.05 eV on a centre and 1 point on a share nine times in ten, but another choice of orbitals often changes a share by 10 to 60% of itself, and typically moves a centre by 0.1 eV, or by 0.3 for an early metal's d and 0.7 for a metal's p."}, "notes": ["Our DFT code projects the states on free atoms' orbitals, made orthogonal by Löwdin's method, and our own script averages over energy, so counts and shares are approximate.", "A shell's centre is the mean energy of the middle 80% of its filled states, over all its element's atoms, and its marks are the means around their 10% and 90% points. Its count includes its share of the bonds, so a formally empty shell has one too.", "Energies are from the Fermi level, and states are counted down to −12 eV, or −17 for Al 3p. A shell may have gaps between its marks, so its centre is a mean and needn't be a level. Weight in a distant band can pull a mark far out, and the centre too.", "Densities of states are of both spins, and are converged to about 5%, except beside narrow peaks and in dips. Those at the Fermi level are averaged over about 0.1 eV, so beside a steep edge they take in its tail.", "The rest of the states lies in shells that aren't named, such as most elements' outer s, or in no orbital, as between the atoms. Most metals' empty p shells aren't projected on, so their neighbours' counts and shares take in part of that weight."], "structure": {"cell": {"a": 6.65, "b": 3.023, "c": 6.729, "beta": 95.19}, "sites": [["Ag", "2e", 0.0207, 0.25, 0.1794], ["Ag", "2e", 0.4523, 0.25, 0.3148], ["Al", "2e", 0.3233, 0.25, 0.9166], ["Al", "2e", 0.8229, 0.25, 0.5066]], "relaxed_in": "r²SCAN", "starting_structure": "a calculated one from the Alexandria database"}, "values": {"filled_shells": {"Ag 4d": {"electrons_per_atom": 9.7, "centre_eV": -5.85, "lower_mark_eV": -7.0, "upper_mark_eV": -4.5}, "Al 3p": {"electrons_per_atom": 2.4, "centre_eV": -3.97, "lower_mark_eV": -7.9, "upper_mark_eV": -0.8}}, "states_at_the_fermi_level_per_eV_per_atom": 0.22, "mean_states_per_eV_per_atom_in_ranges_from_the_fermi_level": {"−1.5 to 0 eV": 0.28, "−0.3 to 0 eV": 0.22, "0 to 0.3 eV": 0.22, "0 to 1.5 eV": 0.27}, "shares_at_the_fermi_level_percent": {"Al 3p": 55, "Ag 4d": 9, "the rest": 36}, "states_at_the_fermi_level_per_eV_per_atom_of_its_element": {"Ag 4d": 0.041, "Al 3p": 0.24}}, "ground_state": {"method": "r²SCAN", "program": "our DFT code", "energy_above_hull_meV_per_atom": 24, "magnetic_order": "none"}, "notes_on_the_results": {"notes": ["Within 1.5 eV of the Fermi level the density of states, per eV and atom and averaged over about 0.1 eV, is highest (0.38) at +1.40 eV. Within 1.5 eV of the Fermi level it is lowest (0.20) at +0.65 eV.", "The remaining notes are on the crystal's structure and ground state.", "Another structure of this formula, one from Alexandria in space group Pmmn, lies 24 meV per atom below the crystal.", "Another structure of this formula, in space group R-3m, lies 6 meV per atom below the crystal."]}, "run_times": {"this_property": ["Our DFT code, r²SCAN single point with density of states (8 atoms, 432 k-points, 2,200-point k-mesh for the density of states): 30 s on 16 vCPUs (Intel Xeon)."]}}